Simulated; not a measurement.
{"formula": "NaAlW2O8", "space_group": "C2/c", "property": "lattice thermal conductivity", "of": {"temperature_K": 600}, "method": {"name": "the phonons' Boltzmann equation with three-phonon, four-phonon and isotope scattering, and wave-like tunnelling between branches, on forces from r²SCAN", "program": "The DFT code, phono3py 4.13 and FourPhonon 1.3, with our own scripts for the force constants", "known_error": "In our tests near 300 K, some in PBEsol, crystals that were too anharmonic for this method or had imaginary modes came out at 0.3 to 4 times the measured value."}, "notes": ["The crystal is taken as perfectly ordered, and any mixing of its elements on one kind of site, as in a solid solution, would usually lower the conductivity, and greatly if their masses differ widely.", "Wavevectors q are in the reciprocal axes of the conventional cell.", "The values leave out spin–orbit coupling.", "The remaining notes are on the crystal's structure and ground state.", "In a wide-gap oxide of Ti, V, Nb, Ta, Mo or W, the gap in r²SCAN is typically 0 to 15% below the measured edge of absorption, by our tests."], "caution": "Some of these results are doubtful; see the notes after them.", "structure": {"cell": {"a": 9.676, "b": 5.272, "c": 13.154, "beta": 90.87}, "sites": [["Na", "4e", 0, 0.0805, 0.25], ["Al", "4a", 0, 0, 0], ["W", "8f", 0.1735, 0.4658, 0.6218], ["O", "8f", 0.0724, 0.1789, 0.6136], ["O", "8f", 0.0918, 0.2975, 0.0468], ["O", "8f", 0.1531, 0.0819, 0.4209], ["O", "8f", 0.173, 0.4188, 0.2458]], "relaxed_in": "r²SCAN", "starting_structure": "a calculated one from the Materials Cloud three-dimensional crystals database, as copied in the data set Massive Atomic Diversity"}, "values": {"conductivity_W_per_m_K": null}, "ground_state": {"method": "r²SCAN", "program": "dft", "energy_above_hull_meV_per_atom": 20, "magnetic_order": "none"}, "notes_on_the_results": {"notes": ["The conductivity isn't settled, since at 600 K the calculated widths of its phonons are on average 9.0% of their frequencies, and we trust this perturbation theory only up to 8%. Without four-phonon scattering, whose calculated rates are unsure once they are so high, the mean width would be 5.7%. The fitted force constants give no imaginary phonon.", "The solution itself came to 1.25 W/(m K), as a mean over directions. That and the figures below may be far off, and count as no values. In our tests, crystals that were too anharmonic mostly came out at 0.4 to 0.9 times their measured conductivities, but CuI at 4 times. The force constants were fitted to the forces in 70 randomly displaced supercells, with Born charges found by perturbation theory with r²SCAN.", "By direction, the solution came to 1.62 W/(m K) along a, 1.26 along b and 0.89 along c, and its principal values are 0.87, 1.26 and 1.63. The lowest lies 8° from the normal to a and b.", "The heat capacity is 2.67 MJ/(m³ K). In displacements as large as classical thermal motion's, the cubic forces are 20% of the harmonic ones. The strongest bonds set that figure, which says little of a loosely held atom. Over all the modes, most of which carry little heat, the phonons' widths are on average 9.0% of their frequencies, and would be 5.7% without four-phonon scattering. Four-phonon collisions make 33% of the scattering of those that carry the heat.", "Half of the heat is carried by phonons below 53 cm⁻¹, and nine tenths below 366, in a spectrum that reaches 1031 and whose widest gap runs from 562 to 791. Half is carried by free paths of over 2.4 nm, in modes that hold 1.7% of the heat capacity. Half is carried by phonons that are faster than 2.0 km/s, and half by those that live longer than 1.3 ps. These medians follow whichever modes still carry the heat, so more scattering can raise them.", "By frequency, in steps of 100 cm⁻¹ from zero, the shares of the heat are 71, 8, 6, 6, 2 and 1%, with 5% above 600. By branch, counted from the lowest at each wavevector, the first 6 carry 13, 14, 14, 9, 8 and 5%, and the other 66 together 36%.", "These are the 8 modes with the largest shares of the heat on this mesh of 270 wavevectors, each with its number of equivalent wavevectors, its frequency, speed and lifetime, and their joint share: branch 3 at q = (1/5, 0, 0), ×2, 36 cm⁻¹, 4.9 km/s, 6.6 ps, 4.0%; branch 2 at q = (1/5, 1/9, 0), ×4, 24 cm⁻¹, 2.7 km/s, 6.1 ps, 2.1%; branch 2 at q = (0, 0, 1/3), ×2, 18 cm⁻¹, 2.4 km/s, 10 ps, 2.0%; branch 4 at q = (1/5, 0, 1/3), ×2, 40 cm⁻¹, 4.4 km/s, 3.8 ps, 1.9%; branch 4 at q = (1/5, 1/9, 0), ×4, 43 cm⁻¹, 3.9 km/s, 2.7 ps, 1.9%; branch 2 at q = (0, 1/9, 0), ×2, 19 cm⁻¹, 2.5 km/s, 9.5 ps, 1.6%; branch 3 at q = (0, 0, 1/3), ×2, 23 cm⁻¹, 3.0 km/s, 4.6 ps, 1.5%; branch 2 at q = (1/5, 1/9, −1/3), ×4, 30 cm⁻¹, 2.5 km/s, 5.2 ps, 1.5%. The modes nearest Γ also stand for the longer waves that the mesh misses, so their shares, and those of the lowest frequencies, depend on the mesh. The four-phonon rates are sampled at random, so the lifetime and share of a mode that is scattered mostly that way can be far off.", "It would be 30% higher without four-phonon scattering, the same with one isotope of each element, and 1% lower by relaxation times, which treat every collision as resisting the flow. Tunnelling between modes gives 52% of it, or 0.65 W/(m K), which is left out of the shares of the heat above. Our own correction for the longest sound waves, which phono3py's mesh samples poorly, gives 6% of the conductivity. In grains of 100 nm, whose walls scatter every phonon, it is 1.21 W/(m K), or 97% as much. That includes 0.65 W/(m K) of tunnelling, which was calculated again with the walls' scattering added to the modes' widths. Of the heat in those grains, tunnelling aside, half is carried below 55 cm⁻¹ and nine tenths below 377, and the lowest three branches carry 39%. With tunnelling, the conductivity within such a grain is 1.55 W/(m K) along a, 1.23 along b and 0.86 along c. Tunnelling isn't calculated again for the mean values without four-phonon scattering and with one isotope of each element, but is held at 0.65 W/(m K).", "By the fitted force constants, the lowest optical mode at Γ is 35 cm⁻¹, moving the atoms mostly along a, with 72% of its kinetic energy on W and 22% on O; and the lowest mode of the waves that double the cell, at q = (0, 0, 1/2), is 24 cm⁻¹, moving the atoms mostly along a, with 70% of its kinetic energy on W and 23% on O. Under 40 cm⁻¹ the fit can be off by tens of cm⁻¹, and can hide a weak instability. A mode can be low because its atoms are heavy, so these shares needn't show which atom is held most loosely.", "At 600 K its phonons are strongly damped. Heat then also shifts their frequencies, which is left out, and can change the value by a third or more.", "A separate calculation of its harmonic spectrum, by frozen waves, found no imaginary mode at its own wavevectors.", "The remaining notes are on the crystal's structure and ground state.", "The crystal lies 20 meV per atom above another structure of this formula, one built by analogy with a form of NaGaW₂O₈, in space group P2/c."]}, "run_times": {"this_property": ["Drawing of randomly displaced supercells: 3 s on 4 vCPUs (AMD EPYC).", "r²SCAN single point, 68 runs: from 8 s (72 atoms, 4 k-points) to 31 s (120 atoms, 2×2×2 k-mesh) on 16 vCPUs, summing to 15 min.", "r²SCAN single point, 6 runs (72 atoms, 3 k-points): 20 to 21 s each on 4 vCPUs (AMD EPYC), summing to 2.0 min.", "r²SCAN DFPT permittivity and Born charges with their ground state (24 atoms, 30 k-points, further k-points of its own for the field's response): 18 s on 16 vCPUs (AMD EPYC).", "phono3py and FourPhonon, phonon Boltzmann transport with three-phonon scattering and randomly sampled four-phonon processes, after a fit of force constants to given forces (24 atoms, 270 three-phonon q-points): 7.9 min on 16 vCPUs (AMD EPYC).", "Together these used 6.4 vCPU-hours."]}}